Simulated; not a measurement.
{"formula": "C8H6Cl2Cu2N4", "space_group": "P2_1/c", "property": "spin–orbit splittings at the band edges", "method": {"name": "r²SCAN with spin–orbit coupling", "program": "dft", "known_error": "In our tests on 11 semiconductors with no atom heavier than tellurium, r²SCAN's split-off energies were typically 5% under the measured ones (in Carrier and Wei, arXiv:cond-mat/0403409), while its gaps are usually too narrow, and its spin splittings have had only one test against measurement (Sakano et al., arXiv:1205.3005)."}, "notes": ["The bands, and so the gap, were made self-consistent with spin–orbit coupling, with no atom moved.", "The crystal has an inversion, which with time reversal keeps every level twofold, so no band's spins are split.", "Coordinates of k are in the reciprocal axes of the conventional cell.", "The remaining notes are on the crystal's structure and ground state.", "r²SCAN binds monovalent Cu in halides too weakly against divalent Cu and the metal, by 0.3 to 0.5 eV for each Cu atom in our tests against measurement. So it makes the real CuCl, CuBr and CuI unstable, and halides with less Cu too stable.", "r²SCAN+rVV10 puts Cu's and Ag's filled d levels too high, so such a compound's gap is typically 0.6 to 1.1 eV too narrow, and can close."], "values": {"r²SCAN_gap_without_the_coupling_eV": 0.83, "r²SCAN_gap_with_the_coupling_eV": 0.8, "valence_top_at": "zone-boundary point k = (0.5, 0, 0)", "conduction_bottom_at": "near k = (0.09, 0, 0.44)", "valence_spin_splitting_meV": 0, "valence_spin_splitting_coefficient_α_eV_Å": 0, "conduction_spin_splitting_meV": 0, "conduction_spin_splitting_coefficient_α_eV_Å": 0}, "structure": {"cell": {"a": 6.293, "b": 13.279, "c": 6.542, "beta": 114.44}, "sites": [["Cu", "4e", 0.0338, 0.2291, 0.218], ["C", "4e", 0.1991, 0.5452, 0.254], ["C", "4e", 0.3076, 0.6148, 0.9293], ["C", "4e", 0.3472, 0.0124, 0.6949], ["C", "4e", 0.415, 0.5249, 0.0317], ["N", "4e", 0.1095, 0.6334, 0.1572], ["N", "4e", 0.1573, 0.6654, 0.9852], ["H", "4e", 0.1472, 0.5206, 0.3847], ["H", "4e", 0.3411, 0.6498, 0.7958], ["H", "4e", 0.4053, 0.0839, 0.779], ["Cl", "4e", 0.2762, 0.1838, 0.0522]], "relaxed_in": "r²SCAN+rVV10", "starting_structure": "a measured one from the Crystallography Open Database"}, "ground_state": {"method": "r²SCAN+rVV10", "program": "dft", "energy_above_hull_meV_per_atom": 297, "magnetic_order": "none"}, "notes_on_the_results": {"notes": ["Without the coupling, neither edge is a threefold level that lies clear of the other bands, so no split-off energy is given.", "The remaining notes are on the crystal's structure and ground state.", "Its volume ends 5% smaller than in the measured structure from which it began. The calculation leaves out thermal and zero-point expansion."]}, "run_times": {"this_property": ["r²SCAN single point (44 atoms, 20 k-points): 19 s on 4 vCPUs (AMD EPYC).", "r²SCAN single point (44 atoms, 84 k-points): 16 s on 16 vCPUs (AMD EPYC).", "r²SCAN single point with band energies, 3 runs (44 atoms, 48 k-points): from 13 s (bands at 10 k-points) to 27 s (bands at 110 k-points) on 16 vCPUs (AMD EPYC), summing to 60 s.", "r²SCAN+SOC single point with band energies (44 atoms, 30 k-points, with a search for the band edges over many further k-points): 49 s on 16 vCPUs (AMD EPYC).", "Together these used 35 vCPU-minutes."]}}